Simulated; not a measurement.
{"formula": "Cs2Au2P2S6", "space_group": "C2/m", "property": "Bader charges", "method": {"name": "r²SCAN+rVV10, with Bader's analysis of the density", "program": "our DFT code", "known_error": "In our tests on over 100 crystals, our DFT code's and VASP's mean charges of an element differed by 0.01 e in the median, and by about 0.3 e at most, in perchlorates, where our DFT code's match a calculation with all the electrons."}, "notes": ["Sites are numbered by element in the order of the structure's list, and are given only where an element's atoms differ by 0.05 e or more.", "A Bader charge is not an oxidation state: in a salt it's usually smaller, and in an alloy it also counts how the atoms share the space.", "Our own script averages the atoms' charges, and gives any maximum of the density on a bond between two like atoms of a non-metal or metalloid to those atoms.", "The values leave out spin–orbit coupling.", "The remaining notes are on the crystal's structure and ground state.", "The gap in r²SCAN+rVV10 is typically 20 to 30% too narrow, by our tests."], "structure": {"cell": {"a": 12.505, "b": 7.084, "c": 7.908, "beta": 112.01}, "sites": [["Cs", "4i", 0.2063, 0, 0.732], ["Au", "4g", 0, 0.2545, 0], ["P", "4i", 0.4708, 0, 0.3462], ["S", "4i", 0.3007, 0, 0.2289], ["S", "8j", 0.0528, 0.2568, 0.3112]], "relaxed_in": "r²SCAN+rVV10", "starting_structure": "a calculated one, made by putting other elements into a structure from the Materials Project or the Crystallography Open Database and relaxing it with the learned potential PET-OMat"}, "values": {"mean_charges_e": {"Cs": 0.83, "Au": 0.1, "P": 1.29, "S": -0.74}, "charges_of_unlike_sites_e": {"S1": -0.95, "S2": -0.64}, "mean_basin_volumes_Å3": {"Cs": 35.4, "Au": 29.3, "P": 11.0, "S": 28.9}}, "ground_state": {"method": "r²SCAN+rVV10", "program": "our DFT code", "energy_above_hull_meV_per_atom": 0, "magnetic_order": "none"}, "run_times": {"this_property": ["Our DFT code, r²SCAN+rVV10 single point with Bader charges (12 atoms, 135 k-points): 11 s on 16 vCPUs (AMD EPYC)."]}}